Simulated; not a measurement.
{"step": "Ti(NH2)Cp2* → Ti(NH2)(Cp)* + (Cp)*", "abbreviations": {"Cp": "cyclopentadienyl, C5H5"}, "face": "TiN(100)", "about": "Part of a network of reactions for the thermal atomic layer deposition of TiN on itself. The slab was cut from the crystal at rev-vdW-DF2's lattice (a = 4.230 Å), and is 6.4 Å thick, with its lowest 50% of atoms held and N and Ti outermost. In rev-vdW-DF2 it had the lowest surface energy of 6 endings with the film's own formula, of 6 low-index faces that aren't polar, each in its smallest cell. In rev-vdW-DF2's tests of this slab with Cl, CO and an adatom, a finer k-mesh than the energies' moved an energy of adsorption by up to 0.03 eV (1.4%), a wider cell (where the site was the same) by 0.010 eV (0.5%), and more held layers by 0.12 eV (6.2%), where the percentages are of those energies' mean size. Its low work function can bring the program's warning of density in the vacuum, but 7.5 Å more vacuum moved the energies of NH₃, NH₂ and Br by under 0.001 eV (0.1% of their binding). Vibrations are taken on a rigid slab, so by the reduced mass the stretch of a bond to one of its N, other than H's, can be a quarter or more too low.", "method": "Plane-wave PAW DFT in our DFT code. rev-vdW-DF2 made the structures and vibrations, from starts that learned potentials proposed, and r²SCAN+rVV10, optB88-vdW and RPBE are single points on those structures. optB88-vdW is close kin to rev-vdW-DF2, so their agreement shows little, and RPBE has no dispersion, so it binds large fragments too weakly. A star marks what is adsorbed. Each fragment is alone in its cell on a clean face, where a film that grows is crowded and rough. Energies are electronic, with no zero-point energy unless they say so. The slab is Ti60N60, with its lowest 60 atoms held, in a cell of 1.34 nm² by 27.5 Å, with a dipole correction. Its k-mesh is 2×2 shifted for structures and 2×2 shifted for energies, which are extrapolated from a Gaussian smearing of 0.2 eV. Each energy had a search for lower electronic states. rev-vdW-DF2's also tested for a magnet, and the other methods have spin only where it found one. Wavenumbers are with the slab held still, so by the reduced mass the stretch of a bond to one of its atoms is too low, by up to about half where that atom is much the lighter. Reactants and products are each at their lowest found, and apart, from runs that aren't among those timed here. Atoms count as bonded within 1.22 times the sum of their covalent radii plus 0.1 Å, and hollows of different stacking aren't told apart.", "search": "The learned potential PET-MAD began 32 scans, and refined the lowest, which it also tried at 24 other places. Another learned potential climbed from 32 copies of the lowest tops. DFT tried 5 of the lowest paths, and a lower one may exist. Moves between sites and conformers are taken to be faster than the step. One calculator jumped between all these structures, which is the likely cause of any warning on its trajectory's energy.", "known_errors": ["Against 15 barriers of small molecules on Ru, Rh, Ir and NiAl, derived from measurements (three are those of functionals that match molecular beams, one of them RPBE), the mean absolute error was 0.41 eV (46% of the mean size) in rev-vdW-DF2, 0.50 (55%) in r²SCAN+rVV10, 0.35 (39%) in optB88-vdW and 0.16 (18%) in RPBE. On average rev-vdW-DF2 put the 7 from the gas 0.56 eV (77%) too low, the 5 splittings on the surface 0.29 eV (31%) too low and the 3 recombinations 0.28 eV (22%) too high. In rev-vdW-DF2, 29 differences between them of over 0.2 eV (0.87 on average) were 58% off, and 86% had the right sign. So rev-vdW-DF2 missed our pass mark (0.2 eV and 25%, with differences under 50% off and 85% right in sign). RPBE met it. Trends between faces are barely tested. No measured case had a halogen, a precursor or a large ligand, or was on Mo or a silicide.", "In all 26 whole reactions that were checked against tabulated enthalpies (of metal halides, carbonyls and RuO₄), all four methods put the way from the gaseous precursor to the film too far uphill, by a mean 1.6 to 1.9 eV a molecule (47% to 57% of the mean size). Their spread doesn't show this error, and how it's shared among the steps is unknown.", "A random 162 steps were searched again on PET-MAD alone, about three times as hard and from another seed. In rev-vdW-DF2 its top was over 0.1 eV lower (about 14% of a typical barrier) in 24, and that much higher in 11. Only 10 of the lower ones were converged saddles that lead to the products, and those were at most 0.5 eV lower.", "As a test of the program alone, VASP made r²SCAN+rVV10 single points on the same structures for 1099 steps of smaller fragments without spin. Its barriers differed from our DFT code's by a mean 0.004 eV (0.6% of their mean size), and by at most 0.03."], "outcome": "The top is a saddle that was converged on DFT's forces, with a negative curvature along its mode. DFT relaxations from its two sides gave the structures before and after it. Those could stop at 0.05 eV/Å, so either may be a shelf and no true minimum.", "top_above_the_reactants_eV": {"rev-vdW-DF2": 0.19, "r²SCAN+rVV10": 0.15, "optB88-vdW": 0.15, "RPBE": 0.04, "range": "0.15 eV, 113% of their mean size (0.04 eV without RPBE)"}, "reaction_energy_eV": {"rev-vdW-DF2": -0.02, "r²SCAN+rVV10": -0.02, "optB88-vdW": -0.04, "RPBE": -0.25, "range": "0.23 eV, of values near zero (0.02 eV without RPBE)", "signs": "too near zero to tell"}, "rates": {"about": "By transition-state theory, at kT/h over the highest in free energy of the top and the two sides, with no tunnelling, diffusion or count of equivalent paths. Where two fragments meet, a constant is per site, and is to be multiplied by both coverages. The adsorbate's atoms vibrate harmonically on a rigid slab, with imaginary modes and those under 50 cm⁻¹ raised to that, which understates the entropy of what is loosely bound.", "°C": [200, 300, 400], "forward": {"rev-vdW-DF2_zero_point_change_to_the_top_eV": -0.01, "rev-vdW-DF2_prefactor_over_the_top_at_300_°C_per_s": "1.7e+13", "log10_rate_constant_per_s": {"rev-vdW-DF2": [11.3, 11.7, 11.9], "r²SCAN+rVV10": [11.7, 12.0, 12.2], "optB88-vdW": [11.7, 12.0, 12.2], "RPBE": [12.8, 12.9, 13.0], "range": [1.5, 1.2, 1.1], "range_without_RPBE": [0.4, 0.3, 0.3]}}, "backward": {"rev-vdW-DF2_zero_point_change_to_the_top_eV": -0.01, "rev-vdW-DF2_prefactor_over_the_top_at_300_°C_per_s": "1.2e+12", "log10_rate_constant_per_s": {"rev-vdW-DF2": [9.9, 10.3, 10.6], "r²SCAN+rVV10": [10.3, 10.6, 10.8], "optB88-vdW": [10.1, 10.4, 10.7], "RPBE": [9.0, 9.5, 9.9], "range": [1.3, 1.1, 0.9], "range_without_RPBE": [0.4, 0.3, 0.2]}}}, "in_rev-vdW-DF2": {"apart": {"Ti(NH2)Cp2*": "Ti to 1 N and 4 Ti; C to 1 Ti; N to 1 Ti", "Ti(NH2)(Cp)*": "Ti to 1 N and 4 Ti; N to 1 Ti", "(Cp)*": "C to 1 Ti"}, "along_the_path": {"before": {"eV_against_the_top_on_the_structures_mesh": -0.19, "parting_Ti1–C8_Å": 2.43, "bonded": "Ti to 1 N and 4 Ti; C to 1 Ti; N to 1 Ti"}, "top": {"eV_against_the_top_on_the_structures_mesh": 0.0, "parting_Ti1–C8_Å": 3.07, "bonded": "Ti to 1 N and 4 Ti; C to 1 Ti; N to 1 Ti"}, "after": {"eV_against_the_top_on_the_structures_mesh": -0.09, "parting_Ti1–C8_Å": 3.78, "bonded": "Ti to 1 N and 4 Ti; C to 1 Ti; N to 1 Ti"}}, "at_the_top": {"bonds_to_the_slab_Å": {"Ti1–N(s)": [2.0], "Ti1–Ti(s)": [2.94, 2.98, 3.09, 3.1], "C8–Ti(s)": [2.64], "N22–Ti(s)": [2.17]}, "own_bonds_Å": {"C2–C4": 1.42, "C4–C6": 1.41, "C6–C8": 1.43, "C2–C10": 1.41, "C8–C10": 1.44, "Ti1–C12": 2.35, "Ti1–C14": 2.38, "C12–C14": 1.42, "Ti1–C16": 2.39, "C14–C16": 1.42, "Ti1–C18": 2.37, "C16–C18": 1.42, "Ti1–C20": 2.35, "C12–C20": 1.43, "C18–C20": 1.42, "Ti1–N22": 2.06}, "bader_charge_e": -0.4, "bader_charges_e": {"Ti1": 1.44, "C2": -0.1, "C4": -0.1, "C6": -0.11, "C8": -0.21, "C10": -0.15, "C12": -0.17, "C14": -0.14, "C16": -0.14, "C18": -0.15, "C20": -0.21, "N22": -1.25}, "work_function_eV": {"clean": 3.18, "with_it": 3.28}, "d_band_centre_of_the_bonded_atoms_when_clean_eV": 0.79, "moment_of_the_cell_μB": 0.9, "largest_move_of_a_slab_atom_Å": 0.16, "wavenumbers_cm-1": "94i 51 66 74 78 102 103 135 159 163 197 211 225 287 306 345 385 475 509 580 588 590 592 596 639 671 684 713 752 770 774 787 812 817 824 839 849 859 869 968 982 990 995 1037 1039 1046 1047 1104 1109 1221 1233 1310 1345 1350 1351 1403 1411 1412 1416 1478 2957 3076 3077 3101 3111 3123 3124 3132 3141 3155 3357 3435", "structure_Å": "Ti1 0.00 0.00 2.04; C2 -3.33 -4.16 2.57; H3 -4.29 -4.67 2.63; C4 -2.05 -4.77 2.63; H5 -1.85 -5.84 2.73; C6 -1.07 -3.75 2.60; H7 0.00 -3.89 2.73; C8 -1.74 -2.49 2.49; H9 -1.35 -1.57 2.95; C10 -3.16 -2.76 2.47; H11 -3.95 -2.02 2.59; C12 1.98 0.85 2.99; H13 2.58 1.62 2.52; C14 0.94 1.07 3.94; H15 0.57 2.04 4.26; C16 0.47 -0.20 4.38; H17 -0.34 -0.37 5.09; C18 1.20 -1.20 3.69; H19 1.08 -2.27 3.82; C20 2.14 -0.56 2.84; H21 2.91 -1.07 2.26; N22 -1.81 0.98 2.17; H23 -1.81 1.92 2.58; H24 -2.60 0.48 2.58; Ti(s) 1.10 1.76 -0.09; Ti(s) 1.85 -1.23 -0.11; Ti(s) -1.87 0.99 0.00; Ti(s) -1.14 -2.01 -0.04; N(s) -0.01 -0.12 0.05"}}, "notes": ["Whatever has over nine atoms other than H is in a wider cell than the rest. Each energy is taken against its own cell's clean slab."], "run_times": ["a search for a fragment's poses with the learned potential PET-MAD (144 atoms): 1,125 s on 16 vCPUs (AMD EPYC).", "a search for a step's saddles with the learned potential PET-MAD (144 atoms): 2,822 s on 16 vCPUs (AMD EPYC).", "rev-vdW-DF2 search for a saddle and its ends in our DFT code, with the learned potential PET-MAD choosing the steps, 2 runs (144 atoms): 1,493 to 17,652 s each on 16 vCPUs (AMD EPYC, Intel Xeon).", "rev-vdW-DF2 relaxation of a slab in our DFT code (120 atoms): 53 s on 16 vCPUs (AMD EPYC).", "rev-vdW-DF2 single point on a slab in our DFT code, with a search for lower electronic states, 3 runs (120 to 144 atoms): 42 to 1,153 s each on 16 vCPUs (AMD EPYC, Intel Xeon).", "r²SCAN+rVV10 single point on a slab in our DFT code, with a search for lower electronic states, 2 runs (120 to 144 atoms): 413 to 1,644 s each on 16 vCPUs (Intel Xeon).", "optB88-vdW single point on a slab in our DFT code, with a search for lower electronic states, 2 runs (120 to 144 atoms): 58 to 334 s each on 16 vCPUs (AMD EPYC).", "RPBE single point on a slab in our DFT code, with a search for lower electronic states, 2 runs (120 to 144 atoms): 42 to 359 s each on 16 vCPUs (AMD EPYC).", "searches for saddles and their ends with a learned potential, and not DFT (144 atoms): 29 s on one shared H100.", "rev-vdW-DF2 force constants of an adsorbate by finite differences in our DFT code, 4 runs (144 atoms): 1,667 to 3,056 s each on 16 vCPUs (AMD EPYC, Intel Xeon)."]}